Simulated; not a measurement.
{"material": "amorphous Sn₆₉W₁₇Ga₁₄ oxide", "family": "amorphous oxide semiconductors", "design": {"base": "Sn", "second": "W", "second_percent": 17, "third": "Ga", "third_percent": 14, "fourth": null, "fourth_percent": 0}, "nominal_atomic_percent": {"Ga": 4.52, "O": 67.74, "Sn": 22.26, "W": 5.48}, "method": "One cell of this glass, which learned potentials quenched from the melt and DFT then relaxed. One cell's values scatter about the glass's. Springs kept the hot anions from pairing. So fast a quench leaves more disorder than a real glass has, and the composition may really crystallise or unmix. VASP then calculated the cells in r²SCAN+rVV10 at one k-point, without spin. A cell counts as relaxed if no force is over 0.15 eV/Å. A learned potential proposes how the ions follow a strain or a field, and directions in which it slides are pinned. That can leave one cell's modulus a fifth too high. The moduli are Voigt's averages, an upper bound. Neighbours are counted within 1.32 times the cation's usual distance to its three nearest anions, and their means are over the cations. The mean bond length averages each kind of bond's median. The formation energy is from the elements' crystals and molecules, whose runs had their own cutoff and k-meshes, with no correction. The electrons' responses are plain r²SCAN's. ε∞ is from our DFT code, by perturbation theory on a 3×3×3 mesh, with the cells as VASP had relaxed them. The ions' part of κ is VASP's, with Born charges from a finite field at one k-point. The spectrum is VASP's, of independent electrons on a 3×3×3 mesh, with the empty bands raised by HSE06's shift. Tauc's line is fitted where α is 30,000 to 200,000 per cm, and no gap is given where it ends well below the cells' lowest transitions. The index is at 633 nm, from our DFT code's ε∞, with that spectrum's dispersion.", "check_against_measurements": {"summary": "Against measurements on dense films and bulk glasses of oxides and oxynitrides, this method's mean error, and its root-mean-square error in a change, were: density 1% low and 5% (45 cases); Young's modulus 18% low and 21% (29 cases); index 1% high and 3% (34 cases); dielectric constant κ 3% low and 37% (76 cases); Tauc gap 13% low and 23% (31 cases, and 1 with no value). Over amorphous materials of all sorts, they were 1% high and 2% for 50 bond lengths, and 1% high and 13% for 53 coordination numbers. No formation energy or thermal conductivity was compared. Those cases had ε∞ from VASP's finite field at one k-point, so the index and κ with our DFT code's ε∞ haven't been compared with measurements.", "properties": {"density": {"bar": "met", "least_change_taken_as_resolved": "12%"}, "Young's modulus": {"bar": "missed, with an error in a change of 21% (23% among films), against a bar of 11% and 64% for predicting no change", "least_change_taken_as_resolved": "26%"}, "refractive index": {"bar": "missed, with an error in a change of 4.1% among films, against a bar of 3.5% and 19% for predicting no change", "least_change_taken_as_resolved": "7%"}, "dielectric constant κ": {"bar": "missed, with an error in a change of 37% (45% among films), against a bar of 15% and 90% for predicting no change", "least_change_taken_as_resolved": "57%"}, "mean bond length": {"bar": "missed, with an error in a change of 2.7% among films, against a bar of 2% and 22% for predicting no change", "least_change_taken_as_resolved": "4%"}, "mean coordination number": {"bar": "missed, with an error in a change of 13% (15% among films), against a bar of 10% and 69% for predicting no change", "least_change_taken_as_resolved": "17%"}}}, "atoms_in_the_cell": {"Ga": 4, "O": 65, "Sn": 22, "W": 5}, "density_g_per_cm3": 6.525, "youngs_modulus_gpa": 111.408, "mean_coordination": 5.581, "mean_bond_length_angstrom": 2.017, "formation_energy_ev_per_atom": -1.856, "static_dielectric_constant": 14.993, "refractive_index": 2.106, "tauc_gap_ev": 2.999, "bulk_modulus_gpa": 91.987, "shear_modulus_gpa": 42.91, "electronic_dielectric_constant": 4.233, "hse06_gap_between_levels_at_gamma_ev": 2.834, "failures": [], "structure_from_the_learned_potential": {"cubic_cell_side_angstrom": 10.757, "positions_angstrom": {"Ga": [[7.613, 7.328, 0.924], [5.475, 0.366, 3.414], [1.448, 6.742, 5.53], [7.401, 9.812, 9.623]], "O": [[2.52, 2.19, 6.086], [9.348, 9.524, 5.176], [1.046, 3.241, 8.114], [0.515, 2.191, 4.479], [7.269, 0.039, 3.734], [2.873, 7.242, 4.326], [0.668, 3.841, 2.178], [9.294, 6.395, 0.194], [7.977, 6.526, 7.491], [9.784, 5.856, 2.955], [4.796, 2.342, 8.408], [4.406, 1.21, 4.581], [9.051, 2.415, 6.657], [6.17, 3.231, 3.507], [4.947, 5.61, 3.883], [1.566, 5.86, 7.152], [1.202, 4.316, 10.525], [7.968, 8.077, 9.966], [6.662, 0.836, 9.501], [8.577, 8.327, 2.179], [5.73, 5.69, 9.452], [9.248, 3.497, 0.649], [9.224, 2.039, 9.235], [6.097, 8.849, 5.768], [0.995, 6.64, 9.662], [4.946, 0.657, 1.685], [10.149, 0.314, 2.115], [7.962, 1.519, 1.344], [4.938, 3.417, 6.009], [5.633, 7.448, 1.012], [7.871, 7.366, 4.466], [9.996, 5.151, 8.49], [2.731, 8.897, 1.569], [6.011, 3.343, 0.566], [1.287, 6.56, 1.554], [0.598, 1.702, 0.124], [2.13, 10.396, 4.279], [6.721, 9.743, 0.799], [10.38, 8.465, 8.27], [7.167, 3.628, 7.978], [3.259, 4.74, 8.749], [3.088, 3.375, 2.969], [9.009, 10.594, 10.589], [10.418, 4.305, 5.931], [5.997, 8.839, 8.605], [3.468, 2.621, 10.59], [10.342, 6.994, 5.413], [4.059, 7.872, 6.999], [3.707, 10.421, 6.929], [4.715, 9.402, 3.441], [2.105, 1.081, 2.186], [0.556, 9.03, 0.296], [4.237, 10.394, 10.188], [8.81, 3.263, 3.431], [3.232, 7.979, 9.91], [3.54, 5.454, 1.257], [1.46, 5.189, 4.371], [7.137, 5.483, 1.591], [7.584, 4.775, 5.269], [0.495, 0.451, 7.243], [8.233, 10.376, 7.676], [5.487, 5.619, 6.619], [1.649, 8.543, 6.171], [0.19, 8.523, 3.265], [6.428, 1.054, 6.38]], "Sn": [[7.692, 1.621, 7.922], [10.502, 4.042, 3.963], [5.099, 1.56, 10.583], [4.039, 9.223, 8.537], [8.292, 10.312, 1.966], [10.703, 9.459, 6.66], [5.204, 4.31, 8.145], [3.468, 9.009, 5.187], [9.348, 7.007, 8.99], [0.366, 2.251, 6.513], [7.591, 3.461, 1.923], [7.527, 10.168, 5.718], [4.388, 1.514, 6.608], [2.485, 1.727, 4.095], [5.373, 5.403, 0.603], [6.141, 7.415, 7.145], [8.725, 4.546, 6.994], [2.987, 5.506, 3.15], [1.131, 10.063, 2.461], [4.737, 9.3, 1.27], [10.535, 5.135, 0.958], [2.076, 2.83, 1.116]], "W": [[1.487, 4.889, 8.643], [9.586, 1.589, 0.143], [5.89, 4.411, 4.826], [9.491, 7.466, 3.865], [1.719, 7.746, 0.209]]}}, "structure_relaxed_by_dft": {"cubic_cell_side_angstrom": 10.727, "positions_angstrom": {"Ga": [[7.608, 7.307, 0.934], [5.477, 0.421, 3.396], [1.443, 6.715, 5.512], [7.391, 9.787, 9.592]], "O": [[2.502, 2.202, 6.078], [9.316, 9.483, 5.148], [1.044, 3.218, 8.114], [0.5, 2.166, 4.468], [7.266, 0.059, 3.729], [2.877, 7.229, 4.3], [0.649, 3.797, 2.186], [9.287, 6.39, 0.216], [7.975, 6.53, 7.46], [9.732, 5.827, 2.972], [4.789, 2.338, 8.391], [4.378, 1.211, 4.573], [9.017, 2.394, 6.612], [6.143, 3.185, 3.498], [4.921, 5.588, 3.832], [1.563, 5.823, 7.129], [1.201, 4.311, 10.513], [7.94, 8.042, 9.932], [6.656, 0.845, 9.471], [8.577, 8.312, 2.187], [5.732, 5.7, 9.391], [9.212, 3.488, 0.633], [9.213, 2.034, 9.175], [6.059, 8.831, 5.753], [0.999, 6.61, 9.646], [4.944, 0.685, 1.666], [10.139, 0.307, 2.109], [7.93, 1.511, 1.321], [4.913, 3.417, 5.987], [5.623, 7.437, 1.003], [7.811, 7.358, 4.45], [9.967, 5.124, 8.488], [2.733, 8.867, 1.577], [5.978, 3.346, 0.54], [1.297, 6.506, 1.602], [0.602, 1.699, 0.105], [2.125, 10.37, 4.287], [6.718, 9.715, 0.808], [10.367, 8.442, 8.26], [7.146, 3.628, 7.96], [3.266, 4.731, 8.745], [3.086, 3.383, 2.941], [8.998, 10.551, 10.546], [10.387, 4.297, 5.927], [5.974, 8.83, 8.584], [3.434, 2.592, 10.537], [10.287, 6.966, 5.43], [4.039, 7.834, 6.995], [3.692, 10.393, 6.915], [4.717, 9.404, 3.429], [2.112, 1.067, 2.176], [0.556, 8.974, 0.308], [4.22, 10.36, 10.167], [8.778, 3.213, 3.413], [3.23, 7.937, 9.889], [3.529, 5.481, 1.21], [1.452, 5.162, 4.36], [7.124, 5.468, 1.59], [7.569, 4.782, 5.23], [0.489, 0.441, 7.223], [8.217, 10.336, 7.643], [5.478, 5.611, 6.575], [1.647, 8.514, 6.159], [0.206, 8.482, 3.283], [6.395, 1.049, 6.36]], "Sn": [[7.665, 1.619, 7.885], [10.452, 4.016, 3.964], [5.079, 1.562, 10.529], [4.013, 9.191, 8.519], [8.279, 10.296, 1.97], [10.67, 9.421, 6.637], [5.184, 4.308, 8.1], [3.474, 8.988, 5.174], [9.339, 6.984, 8.98], [0.365, 2.244, 6.505], [7.556, 3.446, 1.91], [7.499, 10.141, 5.695], [4.361, 1.518, 6.593], [2.472, 1.739, 4.081], [5.367, 5.406, 0.576], [6.123, 7.399, 7.139], [8.693, 4.549, 6.973], [2.943, 5.516, 3.102], [1.14, 10.025, 2.48], [4.739, 9.285, 1.283], [10.499, 5.107, 0.981], [2.064, 2.812, 1.11]], "W": [[1.484, 4.873, 8.635], [9.56, 1.583, 0.118], [5.872, 4.408, 4.794], [9.446, 7.45, 3.876], [1.735, 7.699, 0.239]]}}, "run_times": ["r²SCAN response to a field in our DFT code, 4 runs (96 to 101 atoms): 29 to 34 s each on one H100."]}